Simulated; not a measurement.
{"formula": "MgHfZn4", "space_group": "P6/mmm", "property": "optical response and colour of a metal", "method": {"name": "r²SCAN", "program": "dft", "known_error": "In our tests on 21 metals, its reflectance near 633 nm missed the measured one by 4 percentage points in the median, but by 19 to 28 in copper, TiN and AuAl₂, and in an earlier test by 38 in VN."}, "notes": ["The spectrum is that of independent particles, without local fields or spin–orbit coupling. The free electrons' damping isn't calculated, but taken as 0.1 eV. The transitions between bands are smeared by 0.1 eV, and their lifetimes, which would smooth peaks and dips, are left out.", "A reflectance is a flat surface's at normal incidence, and the colour is that of its mirror reflection in daylight. They and ε are means over polarisations. The film is free-standing and has that mean ε, and the sunlight is AM1.5G. The sphere is far smaller than the wavelength, and a value for a range is a mean over photon energy. The dip is the lowest clear local minimum from 390 to 750 nm, and its place is only rough.", "The lowest plasmon is taken as the first energy at which ε₁ rises through zero with an ε₂ under 2, or under 5 if that zero is sharp. The strongest peak of energy loss can lie far higher. Over 8 eV ε₁ often grazes zero, so the plasmon can be many eV wide, and another zero could have counted. Its energy hasn't been tested against measurement."], "structure": {"cell": {"a": 4.303, "c": 6.186}, "sites": [["Mg", "1a", 0, 0, 0], ["Hf", "1b", 0, 0, 0.5], ["Zn", "4h", "1/3", "2/3", 0.2678]], "relaxed_in": "r²SCAN", "starting_structure": "a guess, made by putting other elements into another crystal's structure, and relaxing or resizing it with learned potentials"}, "values": {"unscreened_plasma_energy_of_free_electrons_eV": 5.6, "least_unscreened_plasma_energy_over_polarisations_eV": 5.43, "polarisation_of_plasmon_and_onset": "none, as they are those of the mean ε", "lowest_plasmon_eV": 14.1, "interband_onset_eV": null, "reflectance_percent": {"450 nm": 47, "550 nm": 54, "633 nm": 52, "650 nm": 50}, "permittivity_at_633_nm": {"ε1": 7.2, "ε2": 22}, "dip_in_reflectance": {"wavelength_nm": 450, "reflectance_percent": 47}, "interband_ε2": {"0.5 eV": 15, "0.75 eV": 12, "1 eV": 11, "1.25 eV": 15, "1.5 eV": 16, "2 eV": 23, "3 eV": 16, "5 eV": 9.6}, "colour_CIELAB": {"L*": 78, "a*": -2, "b*": 6, "C*": 6}, "sunlight_absorbed_by_an_opaque_piece_percent": 44, "daylight_through_a_10_nm_film_percent": 22, "width_of_hyperbolic_range_eV": 0.0, "absorption_of_a_small_sphere_in_water_um2_per_um3": {"400 to 700 nm": 14, "700 to 1350 nm": 7.5}, "mean_interband_ε2_from_800_to_2500_nm": 13}, "ground_state": {"method": "r²SCAN", "program": "dft", "energy_above_hull_meV_per_atom": 0, "magnetic_order": "none"}, "notes_on_the_results": {"notes": ["The free electrons' plasma energy is 5.60 eV (5.4 across c and 5.9 along c). The mean ε₁ first rises through zero at 1.25 eV, but with an ε₂ of 16 that is too damped to count as a plasmon. The lowest zero that is sharp, or has little loss, is the plasmon at 14.10 eV.", "Up to 8 eV, the mean ε₂ of the transitions between bands has local peaks of 24 at 2.1 eV and 17 at 3.7 eV. It is already over 1 at 0.3 eV, the lowest energy that is looked at, so no onset is given. A clear window, in which it stays under 1 just above the plasmon, is looked for only where the plasmon lies under 5 eV.", "The absorption of a small sphere of it in water has no strong, clear peak between 0.5 and 5 eV, but rises to 52 μm² per μm³ by 5 eV. The sphere's plasmon needs ε₁ near −3.5 and a small ε₂.", "From 1.17 eV to 1.81 eV, ε₁ is negative for one polarisation and positive for another, and that is the widest of several such stretches. But to count as hyperbolic it has to be larger in size than ε₂ in both, and no such range is 0.05 eV wide. Within that stretch it comes nearest at 1.29 eV, where ε is 3.0 + 15i across c and −3.8 + 20i along c."]}, "run_times": {"this_property": ["r²SCAN single point with independent-particle optics (6 atoms, 700 k-points, 79 bands, k·p interpolation between the k-points): 37 s on 4 vCPUs (AMD EPYC)."]}}